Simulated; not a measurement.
{"formula": "TlGdMnSe3", "space_group": "Cmcm", "property": "altermagnetism and spin splitting", "method": {"name": "r²SCAN+rVV10", "program": "dft", "known_error": "Its classing of a given order agreed with a second analysis for all 137 antiferromagnets in our tests, so it is as sure as the calculated order and structure."}, "notes": ["These values belong to the calculated collinear order, which may well not be the real one, and another order would have others.", "The values leave out spin–orbit coupling.", "The remaining notes are on the crystal's structure and ground state.", "Without a U, the gap in r²SCAN+rVV10 of a compound with moments on an open d shell can be several times too narrow.", "r²SCAN+rVV10 can choose the wrong magnetic order, or give one to a crystal that really has none."], "caution": "The crystal's structure or ground state is in some doubt; see the notes after the results.", "structure": {"cell": {"a": 4.16, "b": 14.211, "c": 11.08}, "sites": [["Tl", "4c", 0, 0.2531, 0.25], ["Gd", "4a", 0, 0, 0], ["Mn", "4c", 0, 0.5421, 0.25], ["Se", "4c", 0, 0.9375, 0.25], ["Se", "8f", 0, 0.3666, 0.5594]], "relaxed_in": "r²SCAN+rVV10", "starting_structure": "a calculated one from the Open Quantum Materials Database"}, "values": {"is_altermagnet": false, "largest_spin_moment_within_a_sphere_μB": 6.99, "best_other_order_less_best_altermagnet_meV_per_magnetic_atom": -16}, "ground_state": {"method": "r²SCAN+rVV10", "program": "dft", "energy_above_hull_meV_per_atom": 34, "magnetic_order": "antiferromagnetic"}, "notes_on_the_results": {"notes": ["In the calculated order, Mn spins are opposed in all of the Mn–Mn pairs at 4.16 Å and in none at 5.67 Å. In the calculated order, Gd spins are opposed in all of the Gd–Gd pairs at 4.16 Å and in all at 5.54 Å. The real crystal's pattern can be another.", "It isn't an altermagnet, since a translation takes one spin's atoms to the other's, which makes the two spins' bands the same at every k-point. Of the orders that were searched, the best altermagnet lies 16 meV per Gd or Mn atom higher. That compares the best order of each sort on the structure and k-points of the search's rougher runs, and so leaves out what each gains by relaxing.", "The remaining notes are on the crystal's structure and ground state.", "In its magnetic order, a distortion shifts atoms by up to 0.01 Å, which is averaged out in the structure that is given."]}}